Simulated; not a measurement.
{"formula": "Y3Rh9Sn3B2", "space_group": "P-62m", "property": "relaxed structure and formation energy", "method": {"name": "r²SCAN", "program": "dft", "known_error": "On alloys and other crystals with few anions or none in our tests, it missed measured formation enthalpies by 0.05 eV per atom and volumes by 1.5% on average. Its competing phases and elements may have used any of our builds. Put on one zero, their energies agreed within 0.13 meV per atom in nine of ten, but about one magnetic run in fifty ended in another state."}, "notes": ["A learned potential took the relaxation's first steps, and DFT finished it. No distortion of lower symmetry was looked for, except any that an order of spins or orbitals brings, so the crystal may be unstable against one.", "The values with spin–orbit coupling rest on a further run, with no atom moved. All the others leave it out.", "The hull is built from a list of measured and predicted phases of these elements, in the same method. Most of those were relaxed by a learned potential and then loosely by DFT, which in a few left the potential's cell as it was.", "In our tests the cohesive energies of 22 transition metals missed by 0.4 eV per atom on average, and a compound carries its elements' errors in proportion.", "The states at the Fermi level are averaged over about 0.1 eV.", "A label such as Rh1 counts that element's sites, in the structure's order.", "Our list of phases has no other structure of this formula, so none was compared.", "r²SCAN puts grey tin, the reference for Sn, about 0.1 eV per atom too far below white tin, the metal (against the real difference in Mehl et al., arXiv:2010.07168). So a metal's formation energy can be about 0.1 eV too high for each Sn atom, as our fit to measured intermetallics also finds, with a wide scatter. That changes its energy above the hull only where elemental Sn is a competing phase."], "structure": {"cell": {"a": 9.714, "c": 3.298}, "sites": [["Y", "3f", 0.4081, 0, 0], ["Rh", "3g", 0.1662, 0, 0.5], ["Rh", "6k", 0.1946, 0.7026, 0.5], ["Sn", "3f", 0.7541, 0, 0], ["B", "2c", "1/3", "2/3", 0]], "relaxed_in": "r²SCAN", "before_relaxation": {"source": "a guess, made by putting other elements into another crystal's structure, and relaxing or resizing it with learned potentials", "space_group": "P-62m", "cell": {"a": 9.691, "c": 3.31}, "sites": [["Y", "3f", 0.4079, 0, 0], ["Rh", "3g", 0.168, 0, 0.5], ["Rh", "6k", 0.194, 0.7024, 0.5], ["Sn", "3f", 0.7553, 0, 0], ["B", "2c", "1/3", "2/3", 0]]}}, "values": {"formation_energy_eV_per_atom": -0.793, "energy_above_hull_meV_per_atom": 0, "cohesive_energy_eV_per_atom": 5.7, "band_gap_eV": 0.0, "states_at_fermi_level_per_eV_per_atom": 0.31, "unenhanced_sommerfeld_coefficient_mJ_per_K2_per_mol_of_atoms": 0.72, "density_g_per_cm3": 9.68, "volume_Å3_per_atom": 15.85, "magnetic_order": "none", "formation_energy_with_spin_orbit_eV_per_atom": -0.789, "band_gap_with_spin_orbit_eV": 0.0, "states_at_fermi_level_with_spin_orbit_per_eV_per_atom": 0.31, "dimensions_of_bonding": 3, "is_polar": false, "nearest_neighbours_Å": {"Rh–B": 2.26, "Rh–Sn": 2.68, "Y–Rh": 2.87}, "neighbours": {"Y": "10 Rh (2 at 2.87, 4 at 3.01 and 4 at 3.06 Å), 2 B at 2.94 Å, 2 Y at 3.30 Å and 3 Sn (1 at 3.36 and 2 at 3.46 Å)", "Rh1": "4 Sn at 2.68 Å, 6 Rh (2 at 2.80, 2 at 3.04 and 2 at 3.30 Å) and 2 Y at 2.87 Å", "Rh2": "2 B at 2.26 Å (93° apart), 3 Rh (2 at 2.69 and 1 at 3.04 Å), 2 Sn at 2.74 Å and 4 Y (2 at 3.01 and 2 at 3.06 Å)", "Sn": "8 Rh (4 at 2.68 and 4 at 2.74 Å), 2 Sn at 3.30 Å and 3 Y (1 at 3.36 and 2 at 3.46 Å)", "B": "6 Rh at 2.26 Å and 3 Y at 2.94 Å [BRh₆Y₃ tricapped trigonal prism]"}, "lowest_mixture_of_other_formulas": [{"formula": "YRh3B", "space_group": "Pm-3m", "share_of_atoms": 0.515, "formation_energy_eV_per_atom": -0.828, "structure_is_from": "the Materials Project"}, {"formula": "Y4Rh7Sn6", "space_group": "Im-3m", "share_of_atoms": 0.25, "formation_energy_eV_per_atom": -0.865, "structure_is_by_analogy": true}, {"formula": "RhSn", "space_group": "Pnma", "share_of_atoms": 0.162, "formation_energy_eV_per_atom": -0.488, "structure_is_by_analogy": true}, {"formula": "Y2Rh5SnB2", "space_group": "P4/mbm", "share_of_atoms": 0.073, "formation_energy_eV_per_atom": -0.866, "structure_is_from": "Alexandria"}], "energy_above_that_mixture_meV_per_atom": -8}, "notes_on_the_results": {"notes": ["The formation energy is relative to hcp Y (ferromagnetic in r²SCAN, unlike the real metal; the moments lower that metal by about 40 meV per Y atom), fcc Rh, grey Sn and α-rhombohedral B.", "The RhSn in the mixture lies 27 meV per atom below a measured form, which is in space group P2_13 (COD 1538742).", "The relaxed crystal is itself among the listed phases, one built by analogy with a form of Ho₃Rh₉Sn₃Si₂.", "No lower state came from starting with parallel spins."]}, "run_times": {"relaxation_and_ground_state": ["The learned potential PET-MAD, first guess at the structure, which DFT may not use (17 atoms): 8 s on 4 vCPUs (Intel Xeon).", "r²SCAN single point, 5 runs (17 atoms): from 21 s (176 k-points, light settings) to 52 s (375 k-points) on 4 vCPUs (AMD EPYC), summing to 3.3 min.", "r²SCAN relaxation (17 atoms, 176 k-points, 5 steps): 17 s on 16 vCPUs (AMD EPYC).", "r²SCAN single point with band energies (17 atoms, 192 k-points, bands at 108 k-points): 24 s on 16 vCPUs (AMD EPYC).", "r²SCAN single point with density of states (17 atoms, 81 k-points, 648-point k-mesh for the density of states): 17 s on 16 vCPUs (AMD EPYC).", "r²SCAN+SOC single point with density of states (17 atoms, 81 k-points, 648-point k-mesh for the density of states): 59 s on 16 vCPUs (AMD EPYC).", "Together these used 45 vCPU-minutes."]}}